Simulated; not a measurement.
{"formula": "RbZnBe3F9", "space_group": "P-6c2", "property": "lattice thermal conductivity", "of": {"temperature_K": 300}, "method": {"name": "the phonons' Boltzmann equation with three-phonon, four-phonon and isotope scattering, and wave-like tunnelling between branches, on forces from r²SCAN", "program": "The DFT code, and phono3py 4.13, with our own scripts for the force constants, the four-phonon rates and the isotopes' scattering", "known_error": "In our test of r²SCAN near 300 K on 7 crystals with such strongly damped phonons, it was typically a factor of 1.4 from the measured value, and mostly too low. Our first tests had four-phonon rates from the quartic constants alone. With this record's method, on r²SCAN's or r²SCAN+rVV10's forces from the DFT code, 68 crystals' conductivities near 300 K lay a median of 12% above their measured values, and missed them by a factor of 1.3 on average. Most of those have no molecular ion."}, "notes": ["The crystal is taken as perfectly ordered, and any mixing of its elements on one kind of site, as in a solid solution, would usually lower the conductivity, and greatly if their masses differ widely.", "The conductivity is a mean over directions, for the perfect lattice as it is at 0 K, whether or not that survives to this temperature.", "The force constants were fitted to the forces in 50 randomly displaced supercells, with Born charges found by perturbation theory with r²SCAN.", "The strongest bonds set the cubic forces' share, which says little of a loosely held atom.", "The carriers' medians are weighted by the heat that each mode carries, and that of the free path needn't be the product of the other two. These medians follow whichever modes still carry the heat, so more scattering can raise them.", "Branches are counted from the lowest at each wavevector.", "The phonons' mesh has 245 wavevectors, and a listed mode's share of the heat is that of all its equivalent wavevectors together. The modes nearest Γ also stand for the longer waves that the mesh misses, so their shares, and those of the lowest frequencies, depend on the mesh.", "Tunnelling between branches is in the conductivity, and is left out of the shares of the heat and of the medians.", "An element's sites are numbered in the order in which the structure lists them.", "Wavevectors q are in the reciprocal axes of the conventional cell.", "The remaining notes are on the crystal's structure and ground state.", "The gap of a halide in r²SCAN is typically 25 to 35% too narrow, by our tests."], "caution": "Some of these results are doubtful; see the notes after them.", "values": {"conductivity_W_per_m_K": 1.3, "conductivity_by_axis_W_per_m_K": {"a": 1.1, "b": 1.1, "c": 1.8}, "isotopically_pure_conductivity_W_per_m_K": 1.3, "conductivity_in_100_nm_grains_W_per_m_K": 1.2, "conductivity_by_axis_within_one_100_nm_grain_W_per_m_K": {"a": 1.0, "b": 1.0, "c": 1.7}, "frequency_below_which_heat_is_carried_in_100_nm_grains_cm-1": {"50%": 55, "90%": 375}, "percent_of_heat_by_the_lowest_three_branches_in_100_nm_grains": 44, "lattice_thermal_diffusivity_mm2_per_s": 0.57, "isochoric_heat_capacity_MJ_per_m3_K": 2.32, "heat_carriers": {"median_free_path_nm": null, "median_speed_km_per_s": 2.1, "median_lifetime_ps": null, "percent_of_heat_capacity_that_carries_half_the_heat": null}, "frequency_below_which_heat_is_carried_cm-1": {"50%": 49, "90%": 359}, "percent_of_heat_by_frequency_cm-1": {"0 to 100": 72, "100 to 200": 12, "200 to 300": 5, "300 to 400": 3, "400 to 500": 2, "500 to 600": 0, "600 to 700": 0, "700 to 800": 1, "over 800": 4}, "percent_of_heat_by_branch": {"1": 22, "2": 20, "3": 9, "4": 4, "5": 3, "6": 1, "7 to 84": 42}, "modes_that_carry_the_most_heat": [{"branch": 1, "at": "q = (1/7, 0, 1/5)", "equivalent_wavevectors": 12, "frequency_cm-1": 28, "speed_km_per_s": 2.3, "lifetime_ps": null, "percent_of_heat": null}, {"branch": 2, "at": "q = (1/7, 0, 0)", "equivalent_wavevectors": 6, "frequency_cm-1": 23, "speed_km_per_s": 2.6, "lifetime_ps": null, "percent_of_heat": null}, {"branch": 2, "at": "q = (1/7, 0, 1/5)", "equivalent_wavevectors": 12, "frequency_cm-1": 29, "speed_km_per_s": 2.4, "lifetime_ps": null, "percent_of_heat": null}, {"branch": 1, "at": "q = (1/7, 0, 0)", "equivalent_wavevectors": 6, "frequency_cm-1": 21, "speed_km_per_s": 2.4, "lifetime_ps": null, "percent_of_heat": null}, {"branch": 2, "at": "q = (0, 0, 1/5)", "equivalent_wavevectors": 2, "frequency_cm-1": 19, "speed_km_per_s": 2.9, "lifetime_ps": null, "percent_of_heat": null}, {"branch": 1, "at": "q = (0, 0, 1/5)", "equivalent_wavevectors": 2, "frequency_cm-1": 19, "speed_km_per_s": 2.9, "lifetime_ps": null, "percent_of_heat": null}, {"branch": 3, "at": "q = (1/7, 0, 0)", "equivalent_wavevectors": 6, "frequency_cm-1": 42, "speed_km_per_s": 4.9, "lifetime_ps": null, "percent_of_heat": null}, {"branch": 2, "at": "q = (1/7, 1/7, 1/5)", "equivalent_wavevectors": 12, "frequency_cm-1": 41, "speed_km_per_s": 2.2, "lifetime_ps": null, "percent_of_heat": null}], "heat_capacity_weighted_anharmonic_linewidth_percent_of_frequency": 4.7, "cubic_forces_at_classical_thermal_displacements_percent_of_harmonic": 20, "four_phonon_percent_of_heat_carrying_phonons_scattering": 11, "tunnelling_percent_of_conductivity": 37}, "structure": {"cell": {"a": 6.675, "c": 9.674}, "sites": [["Rb", "2a", 0, 0, 0], ["Zn", "2c", "1/3", "2/3", 0], ["Be", "6k", 0.4561, 0.0559, 0.25], ["F", "6k", 0.4249, 0.2766, 0.25], ["F", "12l", 0.0817, 0.4213, 0.1192]], "relaxed_in": "r²SCAN", "starting_structure": "a calculated one from the Materials Project"}, "ground_state": {"method": "r²SCAN", "program": "dft", "energy_above_hull_meV_per_atom": 0, "magnetic_order": "none"}, "notes_on_the_results": {"notes": ["The isotopes' scattering is by Tamura's formula, with each atom's density of modes from our own sum over 11,904 wavevectors, in place of phono3py's widths.", "The four-phonon rates are our own sum of the golden rule. Beside the quartic constants, their amplitude has the cubic ones in second order, which cancel much of the quartic term where stiff bonds swing.", "Resonances, which the three-phonon rates already count, are subtracted from the four-phonon ones, and a rate that then falls below zero is set to zero.", "In a piezoelectric crystal single modes' lifetimes are sensitive to the dynamical quadrupoles, which are left out. So the listed modes have no lifetimes or shares of the heat, and only the speed is given for the carriers.", "The conductivity would be 9% higher without four-phonon scattering, and 1% lower in the relaxation-time approximation.", "Our own correction for the longest sound waves, which phono3py's mesh samples poorly, gives 8% of the conductivity.", "The grains' walls are taken to scatter every phonon. The conductivity in grains includes 0.49 W/(m K) of tunnelling, which was calculated again with the walls' scattering added to the modes' widths. The values by axis within one grain include tunnelling.", "Tunnelling isn't calculated again for the mean values without four-phonon scattering and with one isotope of each element, but is held at 0.49 W/(m K).", "By the fitted force constants, the lowest optical mode at Γ is 53 cm⁻¹, moving the atoms mostly along c, with 85% of its kinetic energy on Rb; and the lowest mode of the waves that double the cell, at M, is 17 cm⁻¹, with 51% of its kinetic energy on Rb and 45% on F (39% on F2). Under 40 cm⁻¹ the fit can be off by tens of cm⁻¹, and can hide a weak instability. A mode can be low because its atoms are heavy, so these shares needn't show which atom is held most loosely.", "At 300 K its phonons are strongly damped. Heat then also shifts their frequencies, which is left out, and can change the value by a third or more.", "A separate calculation of its harmonic spectrum, by frozen waves, found no imaginary mode at its own wavevectors."]}, "run_times": {"this_property": ["Drawing of randomly displaced supercells: 2 s on 4 vCPUs (AMD EPYC).", "r²SCAN single point, 50 runs: from 6 s (84 atoms, 4 k-points) to 35 s (140 atoms, 6 k-points) on 16 vCPUs (AMD EPYC), summing to 12 min.", "r²SCAN single point, 4 runs: from 15 s (84 atoms, 2 k-points) to 36 s (112 atoms, 1 k-point) on 4 vCPUs, summing to 83 s.", "r²SCAN DFPT permittivity and Born charges with their ground state (28 atoms, 48 k-points, further k-points of its own for the field's response): 19 s on 16 vCPUs (AMD EPYC).", "phono3py and our own script, phonon Boltzmann transport with three-phonon scattering and randomly sampled four-phonon processes, after a fit of force constants to given forces (28 atoms, 245 three-phonon q-points): 10 min on 16 vCPUs (AMD EPYC).", "Together these used 6.1 vCPU-hours."]}}